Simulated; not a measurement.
{"material": "amorphous Ta₂O₅", "defect": "interstitial Cu", "method": "These results are calculated by density functional theory, in the hybrid HSE06 unless a key names another functional. The film is modelled by 6 periodic cells, with no surface, which were chosen from 8 for a low energy and a wide gap. First the learned potential PET-MAD-S 1.6 quenched them from the melt at about 70 K/ps, with springs to keep hot anions from pairing. r²SCAN then aged each by keeping whichever of over 100 local disturbances lowered it, and r²SCAN+rVV10 relaxed it to zero stress. Plain r²SCAN then relaxed its atoms once more. Each site is a random hollow of a cell. The film only relaxes about the defect, and isn't melted or annealed with it, so an impurity that was there during growth may be bonded otherwise. The search can move the defect by a bond or more, and to another place at each charge. Our plane-wave PAW DFT code relaxed each charge at fixed volume and spin, first in r²SCAN (500 eV) from distorted starts and from the neighbouring charges' structures, and then in HSE06 (450 eV) from the best of those, at Γ. Spin–orbit coupling and zero-point motion are left out. Charged cells have Kumagai and Oba's correction, and vertical levels that of Gake et al., both in our own code, with the film's dielectric constants from perturbation theory in r²SCAN, at Γ in one to three of its cells.", "known_error": "In our tests, mostly on vacancies, H and main-group guests in oxides and nitrides, a site's thermodynamic level in HSE06 moved by 0.05 eV in VASP at the same structures (root mean square), by 0.2 in a cell four times as large, and by 0.2 with 60% more starts, which moved a mean of six sites by 0.1. Most hardly moved, and a few by 1 eV or more. Those starts moved HSE06's vertical levels by 0.4 eV, and formation energies in both HSE06 and r²SCAN by 0.2, apart from two sites in Si₃N₄. Where we compared them, HSE06's gaps of such cells lay from about 1.5 eV under measured ones (SiO₂ and AlN) to about 1 over (Nb₂O₅), so whether a level near an edge is in a real film's gap isn't settled.", "check_against_measurements": "In HSE06, eleven vertical levels in amorphous oxides were 0.9 eV from measured absorption, photoemission and detrapping energies (root mean square), which misses our bar of 0.6, though an absorption also has the attraction that these leave out. The error in a change was 1.2 eV, against 2.1 for predicting none. HSE06's thermodynamic levels in two silicate glasses failed against redox potentials in melts: under 80% of pairs were in order, and changes were worse than predicting none. A melt compensates each charge and these cells don't, and the errors follow the defect's charge, by about 1 eV for each unit.", "definitions": "A level is the Fermi level at which two relaxed charges are equal in energy, whatever barrier lies between them. A vertical level keeps the atoms of its first charge, and has no attraction between electron and hole. Each method's edges are its own highest filled and lowest empty levels of the same cell with nothing added. They can be tail states, and they and the film's own traps can lie on the miscoordinated atoms that a fast quench leaves. U is the level at which a charge gains an electron less that at which it loses one. It is given only at sites where every carrier is on or beside the defect, and the spin on the Cu changes in both steps with no bond between anions made or broken, so its mean needn't be the difference of the mean levels. A carrier counts as spread if under about half of it lies in a sphere of 15 atoms' volume. So small a cell can't hold a shallow, hydrogen-like state. A state with no unpaired electron is spin-restricted. Each method has its own state of each charge, which is the lowest that it found, except that one with a spread carrier has to be 0.7 eV lower to count, and one with a carrier trapped elsewhere 0.5 eV. Charges that weren't tried can be lower, as the film itself can trap further carriers. A bond is any contact within 0.45 Å of the covalent radii's sum that no third atom bridges at over 80°. Formation energies have the Fermi level at the method's own valence edge, and exchange atoms with fcc Cu. They leave out what the glass itself gained, where undoing the defect shows a gain. If the Cu held all the change, its formal valence would be the charge. An atom's spin or share is that in its Voronoi cell.", "charges_tried": ["+3", "+2", "+1", "0", "−1"], "site": "2 of 6", "place_angstrom": [1.42, 1.94, 7.67], "the_host_cells_atoms_by_number_of_bonds_in_r2scan": {"O": {"2": 39, "3": 36}, "Ta": {"5": 3, "6": 19, "7": 7, "8": 1}}, "structure_before_relaxing_made_from_the_r2scan_host": {"lattice_angstrom": [[10.972, 0.326, 0.178], [0.326, 10.692, 0.306], [0.178, 0.302, 11.403]], "positions_angstrom": {"O1": [9.12, 1.11, 5.41], "O2": [6.64, 9.66, 9.04], "O3": [6.94, 6.23, 7.43], "O4": [2.41, 11.3, 6.2], "O5": [-0.69, 6.85, 5.86], "O6": [0.71, 10.57, 8.87], "O7": [4.7, 2.61, 10.35], "O8": [5.0, 7.22, 8.99], "O9": [5.05, 10.96, 4.93], "O10": [4.13, 5.21, 5.41], "O11": [1.78, 2.2, 9.85], "O12": [7.24, 2.14, 0.61], "O13": [6.12, 8.64, 3.87], "O14": [2.3, 6.56, 7.61], "O15": [3.1, 6.68, 10.69], "O16": [1.21, -0.17, 0.06], "O17": [9.2, 5.9, 4.28], "O18": [11.85, 8.94, 10.78], "O19": [10.72, 2.73, 11.84], "O20": [6.11, 3.66, 3.48], "O21": [3.36, 7.73, 4.37], "O22": [10.75, 1.38, 3.61], "O23": [0.74, 7.41, 3.54], "O24": [1.09, 4.45, 0.43], "O25": [10.9, 8.22, 8.24], "O26": [6.83, 5.93, 4.72], "O27": [7.34, 10.65, 6.46], "O28": [9.76, 2.86, 9.66], "O29": [2.49, 4.42, 9.53], "O30": [5.36, 8.13, 11.57], "O31": [5.08, 6.54, 2.51], "O32": [4.83, 9.87, 7.11], "O33": [9.37, 0.71, 1.64], "O34": [8.5, 4.32, 6.14], "O35": [7.92, 8.31, 6.05], "O36": [9.06, 9.84, 4.25], "O37": [0.17, 4.16, 8.31], "O38": [1.68, 2.04, 1.8], "O39": [10.62, 2.53, 6.91], "O40": [9.73, 5.13, 11.0], "O41": [7.64, 4.14, 8.94], "O42": [5.32, 7.67, 6.09], "O43": [-1.21, 10.54, 10.7], "O44": [2.3, 7.06, 1.43], "O45": [9.37, 5.84, 7.84], "O46": [1.03, 5.11, 5.94], "O47": [9.27, 8.24, 10.52], "O48": [0.05, 4.51, 2.79], "O49": [8.17, 2.11, 7.61], "O50": [3.13, 0.96, 8.37], "O51": [4.05, 9.06, 2.14], "O52": [7.53, 6.54, 10.31], "O53": [1.52, 9.93, 2.88], "O54": [2.13, 5.14, 3.78], "O55": [3.35, 3.11, 3.4], "O56": [2.87, 3.1, 7.06], "O57": [10.34, 6.9, 1.13], "O58": [4.72, 1.64, 1.7], "O59": [1.23, 2.74, 4.7], "O60": [5.44, 5.37, 10.97], "O61": [3.26, 9.29, 9.56], "O62": [6.61, 10.23, 1.36], "O63": [3.38, 4.55, 1.39], "O64": [5.05, 10.72, 10.9], "O65": [4.38, 2.5, 5.35], "O66": [4.72, 4.62, 8.47], "O67": [7.19, 1.25, 9.94], "O68": [7.52, 7.62, 1.45], "O69": [7.94, 5.13, 1.75], "O70": [11.21, 10.17, 6.13], "O71": [0.66, 6.06, 9.71], "O72": [6.82, 1.14, 3.43], "O73": [8.72, 3.01, 3.49], "O74": [9.09, 10.19, 8.16], "O75": [5.35, 1.66, 7.69], "Ta76": [2.46, 8.34, 2.86], "Ta77": [4.45, 6.31, 12.17], "Ta78": [7.82, 4.61, 3.48], "Ta79": [5.12, 9.08, 9.89], "Ta80": [0.24, 5.82, 4.24], "Ta81": [0.33, 6.09, 7.58], "Ta82": [2.77, 3.79, 5.21], "Ta83": [5.98, 8.61, 1.94], "Ta84": [0.95, 6.64, -0.04], "Ta85": [8.39, 6.34, 6.15], "Ta86": [1.78, 3.88, 2.24], "Ta87": [0.42, 0.71, 1.55], "Ta88": [5.6, 1.16, 0.05], "Ta89": [11.29, 4.23, 10.46], "Ta90": [8.83, 1.56, -0.27], "Ta91": [9.37, 9.85, 6.15], "Ta92": [8.78, 6.74, 11.74], "Ta93": [8.68, 1.03, 3.46], "Ta94": [0.26, 1.14, 5.36], "Ta95": [10.26, 9.46, 9.58], "Ta96": [5.11, 2.06, 3.51], "Ta97": [3.45, 2.87, 8.94], "Ta98": [7.32, 11.47, 8.37], "Ta99": [3.45, 6.04, 8.92], "Ta100": [6.5, 5.53, 9.11], "Ta101": [6.09, 9.38, 5.7], "Ta102": [3.84, 0.93, 6.44], "Ta103": [4.97, 6.63, 4.59], "Ta104": [2.15, 10.82, 9.91], "Ta105": [9.28, 3.69, 7.79], "Cu106": [1.42, 1.94, 7.67]}}, "gap_in_hse06_ev": 4.84, "gap_in_r2scan_ev": 3.73, "levels": [{"charges": "+3/+2", "above_valence_edge_in_hse06_ev": 0.55, "below_conduction_edge_in_hse06_ev": 4.29, "above_valence_edge_in_r2scan_ev": 0.35}, {"charges": "+2/+1", "above_valence_edge_in_hse06_ev": 2.46, "below_conduction_edge_in_hse06_ev": 2.38, "above_valence_edge_in_r2scan_ev": 1.63}, {"charges": "+1/0", "above_valence_edge_in_hse06_ev": 4.36, "below_conduction_edge_in_hse06_ev": 0.48, "above_valence_edge_in_r2scan_ev": 3.52, "notes_on_hse06": ["Here a carrier lies mainly on the film's atoms beyond the defect's first neighbours at charge 0, in a trap that the film has anyway or that the defect made."]}, {"charges": "0/−1", "above_valence_edge_in_hse06_ev": 4.12, "below_conduction_edge_in_hse06_ev": 0.72, "above_valence_edge_in_r2scan_ev": 3.34, "notes_on_hse06": ["Here a carrier lies mainly on the film's atoms beyond the defect's first neighbours at charge 0 and −1, in a trap that the film has anyway or that the defect made."]}, {"charges": "+1/−1", "above_valence_edge_in_hse06_ev": 4.24, "below_conduction_edge_in_hse06_ev": 0.6, "above_valence_edge_in_r2scan_ev": 3.43, "notes_on_hse06": ["Here a carrier lies mainly on the film's atoms beyond the defect's first neighbours at charge −1, in a trap that the film has anyway or that the defect made."]}], "vertical_levels": [{"from_charge": "+3", "to_charge": "+2", "above_valence_edge_in_hse06_ev": 1.85, "below_conduction_edge_in_hse06_ev": 2.99}, {"from_charge": "+2", "to_charge": "+1", "above_valence_edge_in_hse06_ev": 3.65, "below_conduction_edge_in_hse06_ev": 1.19}, {"from_charge": "+1", "to_charge": "+2", "above_valence_edge_in_hse06_ev": 0.67, "below_conduction_edge_in_hse06_ev": 4.18}], "u_by_charge_in_hse06_ev": {"+2": 1.91}, "states_in_hse06": [{"charge": "+3", "unpaired_electrons": 0, "carriers": "on or beside the defect", "lowest_of_the_charges_tried_at_fermi_levels": "below 0.55 eV", "formation_energy_in_r2scan_ev": -2.95, "correction_included_in_hse06_ev": 1.01, "bonds_of_the_added_Cu": "O at 1.79, O at 1.82, O at 1.87, O at 1.87, O at 2.43 Å", "other_minima": [{"uncorrected_energy_over_this_in_hse06_ev": 0.18, "unpaired_electrons": 2}, {"uncorrected_energy_over_this_in_hse06_ev": 0.37, "unpaired_electrons": 2}], "unpaired_electrons_tried_in_either_method": [0, 2], "starts": {"HSE06": 3, "r²SCAN": 22}, "largest_force_ev_per_angstrom": 0.027, "relaxed_positions_of_atoms_that_moved_over_0.15_angstrom": {"O3": [7.09, 6.3, 7.51], "O6": [0.97, 10.79, 8.95], "O18": [12.02, 8.99, 10.67], "O25": [11.06, 8.38, 8.15], "O28": [9.62, 2.85, 9.76], "O29": [2.63, 4.37, 9.45], "O37": [0.24, 3.77, 8.37], "O39": [10.57, 2.26, 7.1], "O45": [9.58, 5.77, 7.84], "O47": [9.4, 8.3, 10.43], "O59": [1.14, 2.77, 4.87], "O61": [3.31, 9.05, 9.33], "O62": [6.41, 10.15, 1.18], "O64": [4.57, 10.63, 10.82], "Ta81": [0.39, 6.28, 7.52], "Ta89": [11.12, 4.25, 10.59], "Ta92": [8.77, 6.91, 11.79], "Ta97": [3.63, 2.87, 8.85], "Ta104": [2.54, 10.61, 10.07], "Cu106": [0.66, 1.95, 8.36]}}, {"charge": "+2", "unpaired_electrons": 1, "carriers": "on or beside the defect", "lowest_of_the_charges_tried_at_fermi_levels": "above 0.55 eV and below 2.46 eV", "formation_energy_in_r2scan_ev": -2.6, "correction_included_in_hse06_ev": 0.64, "bonds_of_the_added_Cu": "O at 1.84, O at 1.90, O at 2.09, O at 2.13 Å", "atoms_with_most_spin": [{"atom": "Cu106", "spin": 0.73}], "unpaired_electrons_tried_in_either_method": [1], "starts": {"HSE06": 1, "r²SCAN": 18}, "largest_force_ev_per_angstrom": 0.018, "relaxed_positions_of_atoms_that_moved_over_0.15_angstrom": {"O6": [0.83, 10.68, 8.85], "O18": [11.97, 9.0, 10.68], "O56": [2.81, 2.96, 7.06], "O61": [3.35, 9.14, 9.51], "Ta89": [11.18, 4.3, 10.55], "Ta97": [3.61, 2.81, 8.93], "Ta104": [2.28, 10.63, 9.96], "Cu106": [0.77, 2.07, 8.16]}}, {"charge": "+1", "unpaired_electrons": 0, "carriers": "on or beside the defect", "lowest_of_the_charges_tried_at_fermi_levels": "above 2.46 eV and below 4.24 eV", "formation_energy_in_r2scan_ev": -0.97, "correction_included_in_hse06_ev": 0.25, "bonds_of_the_added_Cu": "O at 1.83, O at 1.85, O at 2.21 Å", "unpaired_electrons_tried_in_either_method": [0, 2], "starts": {"HSE06": 2, "r²SCAN": 13}, "largest_force_ev_per_angstrom": 0.027, "relaxed_positions_of_atoms_that_moved_over_0.15_angstrom": {"O6": [0.87, 10.44, 9.09], "O18": [11.78, 8.83, 10.87], "O39": [10.59, 2.74, 6.73], "O59": [1.25, 2.8, 4.55], "O62": [6.49, 10.18, 1.22], "O64": [4.78, 10.74, 10.85], "Ta104": [2.42, 10.8, 10.02], "Ta105": [9.17, 3.79, 7.78], "Cu106": [-0.05, 1.29, 7.99]}}, {"charge": "0", "unpaired_electrons": 1, "carriers": "some trapped elsewhere in the film", "formation_energy_in_r2scan_ev": 2.55, "bonds_of_the_added_Cu": "O at 1.83, O at 1.84, O at 2.35 Å", "atoms_with_most_spin": [{"atom": "Ta97", "spin": 0.3, "from_the_added_atom_angstrom": 3.8, "bonds": "O at 1.92, O at 1.95, O at 1.98, O at 2.02, O at 2.06, O at 2.33, O at 2.60 Å"}, {"atom": "Ta104", "spin": 0.29, "from_the_added_atom_angstrom": 3.1, "bonds": "O at 1.90, O at 1.95, O at 1.97, O at 1.99, O at 2.13, O at 2.15 Å"}], "other_minima": [{"uncorrected_energy_over_this_in_hse06_ev": 0.11, "unpaired_electrons": 1}], "unpaired_electrons_tried_in_either_method": [1], "starts": {"HSE06": 3, "r²SCAN": 22}, "largest_force_ev_per_angstrom": 0.03, "relaxed_positions_of_atoms_that_moved_over_0.15_angstrom": {"O4": [2.46, 11.39, 5.9], "O6": [0.96, 10.41, 9.2], "O16": [1.34, -0.23, 0.12], "O18": [11.82, 8.79, 10.91], "O39": [10.62, 2.68, 6.78], "O50": [2.96, 0.94, 8.1], "O59": [1.19, 2.85, 4.54], "O61": [3.3, 9.14, 9.42], "O62": [6.44, 10.16, 1.16], "O64": [4.68, 10.73, 10.79], "Ta84": [0.94, 6.52, 0.05], "Ta94": [0.3, 1.22, 5.22], "Ta95": [10.41, 9.44, 9.64], "Ta104": [2.65, 10.84, 10.11], "Cu106": [0.08, 1.19, 7.97]}}, {"charge": "−1", "unpaired_electrons": 0, "carriers": "some trapped elsewhere in the film", "lowest_of_the_charges_tried_at_fermi_levels": "above 4.24 eV", "formation_energy_in_r2scan_ev": 5.89, "correction_included_in_hse06_ev": -0.12, "bonds_of_the_added_Cu": "O at 1.83, O at 1.84, O at 2.40 Å", "trapped_pairs": [{"what": "a pair of electrons", "mainly_on": [{"atom": "Ta97", "share": 0.29, "from_the_added_atom_angstrom": 3.7, "bonds": "O at 1.94, O at 1.98, O at 1.99, O at 2.07, O at 2.08, O at 2.54, O at 2.58 Å"}, {"atom": "Ta104", "share": 0.28, "from_the_added_atom_angstrom": 3.1, "bonds": "O at 1.92, O at 1.98, O at 1.99, O at 2.04, O at 2.14, O at 2.16 Å"}]}], "other_minima": [{"uncorrected_energy_over_this_in_hse06_ev": 0.68, "unpaired_electrons": 0, "carriers": "on or beside the defect"}], "unpaired_electrons_tried_in_either_method": [0], "starts": {"HSE06": 3, "r²SCAN": 19}, "largest_force_ev_per_angstrom": 0.029, "relaxed_positions_of_atoms_that_moved_over_0.15_angstrom": {"O4": [2.46, 11.39, 5.76], "O6": [0.95, 10.4, 9.21], "O11": [1.58, 2.19, 9.79], "O16": [1.36, -0.21, 0.13], "O18": [11.84, 8.78, 10.91], "O39": [10.62, 2.67, 6.79], "O50": [2.82, 0.86, 7.99], "O59": [1.16, 2.88, 4.53], "O61": [3.34, 9.16, 9.43], "O62": [6.45, 10.17, 1.2], "O64": [4.74, 10.72, 10.82], "Ta84": [0.96, 6.52, 0.05], "Ta94": [0.3, 1.23, 5.2], "Ta95": [10.44, 9.47, 9.63], "Ta97": [3.33, 2.61, 8.97], "Ta104": [2.71, 10.89, 10.12], "Cu106": [0.09, 1.17, 7.95]}}]}